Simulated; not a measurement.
{"molecule": "W(CO)5(CNMe)", "what": "How pentacarbonyl(methyl isocyanide)tungsten ionises, takes up an electron and breaks into ions, in the gas", "formula": "C7H3NO5W", "ligands": {"CO": "carbonyl", "CNMe": "methyl isocyanide"}, "about": "Each species is calculated as one molecule in vacuum, in its lowest form found. Molecules are chosen to fill series, and some have never been made.", "series": ["The ions of M(CO)5(CNMe), in the gas", "The ions of W(CO)5L (L neutral), in the gas", "Ions by the loss of CO from M(CO)5(CNMe), in the gas", "Ions by the loss of CO from W(CO)5L (L neutral), in the gas", "Ions by the loss of CNMe from M(CO)5(CNMe), in the gas", "Ions by the loss of L from W(CO)5L (L neutral), in the gas"], "method": {"program": "PySCF 2.15.1, with density fitting. Our own code converges most of its orbitals, by direct minimisation, moves the atoms, and does some of its sums in a faster order.", "structures": "Relaxed in ωB97X-D3(BJ) and def2-TZVP (def2-SVP on C and H past 12 atoms), with core potentials beyond Kr, and with diffuse s and p functions for an anion. Differences of its forces gave the harmonic vibrations. Hirshfeld's charges and spins rest on spherical, spin-restricted Hartree–Fock atoms in their ground configurations, with fractional fillings.", "search": "A neutral's shapes, conformers and spins were searched with the learned potential OrbMol-v2, and then with DFT. Each ion was relaxed in its likely spins, first in def2-SVP, from the neutral's structure, from forms that the potential proposed and, with up to 8 atoms, from stretched and bent ones. It's the lowest form that any start reached, even if its bonds changed. Other isomers weren't searched for, and may lie lower. A second search for W(CO)5(CNMe)⁻ started with a neutral ligand pulled off. For W(CO)5(CNMe)⁻, a low form with other bonds that the search had passed over was then tried in ωB97M-V. Whatever its spin, such a further form is given only if, with the shared terms, it's over 0.05 eV below the first in ωB97M-V, and below it in another functional too.", "energies": "Differences of single points on those structures, with all electrons and scalar relativity (X2C), in x2c-TZVPPall with diffuse s, p and d functions (on H, x2c-TZVPall with a diffuse s). Each electronic state is the lowest found in ωB97X-D3(BJ), and the other methods start from it. Open shells are unrestricted, and so is a singlet where that was found to lower it. The main method is ωB97M-V, whose VV10 term is added after convergence, and B2GP-PLYP is a double hybrid. Each species has the spin that is lowest in ωB97M-V, unless all three other functionals put another lower. PBE0, and r²SCAN more so, tend to spread a hole or an extra electron too widely, which makes such ions too stable. An anion counts only if it holds its electron, in ωB97M-V and at its own structure, since the energy of one that doesn't depends on the basis.", "shared_terms": "Every method's value includes the same spin–orbit shift, from two-component X2C with Boettger's screening, in a split-valence basis, with 30% exact and 70% non-collinear Slater exchange, whose spin part is scaled where a transition metal's spin would otherwise change. In tests that scaling itself lowered a state by up to 0.14 eV (2% of an ionisation energy), and which states had it isn't recorded. The shift can also miss much of a degenerate level's lowering, which matters most in small radicals of heavy metals. Adiabatic values and thresholds are for 0 K, with the same unscaled zero-point energies. Vertical ones have none. An affinity is positive where the anion lies below the neutral.", "neutrals_whose_search_was_refined_in_PBE0-D3(BJ)_in_dft": ["W(CO)5(CNMe)", "W(CO)4(CNMe)", "CO", "W(CO)5", "CNMe"]}, "checks_against_measurements": ["On 24 measured vertical ionisation energies of transition metals' compounds (d⁰ and d¹⁰ halides and oxides, metallocenes and two carbonyls), ωB97M-V is off by a mean of 0.22 eV (2.3%), which passes the limit of 5% that was set beforehand, as do its trends. It had no case like this one, so this counts as unchecked.", "On 23 measured adiabatic ionisation energies of transition metals' compounds (small oxides, carbonyls, Cp compounds and three monofluorides), ωB97M-V is off by a mean of 0.22 eV (2.9%), which passes the limit of 5% that was set beforehand, as do its trends. It had no case like this one, so this counts as unchecked.", "On 36 measured adiabatic electron affinities of transition metals' compounds (mostly oxides and carbonyls, with only two halides), ωB97M-V is off by a mean of 0.20 eV (9.8%), which passes the limit of 12% that was set beforehand, as do its trends. It had no case like this one, so this counts as unchecked.", "On 14 measured vertical detachment energies (two thirds of them of metal halides' closed-shell anions), ωB97M-V is off by a mean of 0.13 eV (2.7%), but that is too few to judge. It gave no value for 1 more. Its mean signed error is -2.0%, and its largest is 0.22 eV. Its differences between related molecules are 17% off, and 5 of the 5 that are clearly not zero have the right sign. The other methods' mean errors are PBE0-D3(BJ) 11.1% on 14, r²SCAN-D4 15.0% on 14, B2GP-PLYP-D3(BJ) 5.4% on 14, CCSD(T) 1.2% on 14.", "On 16 measured thresholds of dissociative ionisation (of halomethanes, three hydrides and three carbonyls), ωB97M-V is off by a mean of 0.25 eV (2.1%), which passes the limit of 3% that was set beforehand, as do its trends. It had no case like this one, so this counts as unchecked.", "Vertical affinities and the other thresholds have no check of their own."], "check_of_the_search": "120 of these molecules, of up to 25 atoms, were drawn at random and calculated again from other starts, with twice the search. Of 63 main-group ones, 59 kept their ionisation energies and adiabatic affinity within 0.05 eV (about 0.5% of an ionisation energy), and in 1 a value changed by over 0.2 eV or only one search found the ion. Of 57 with a transition metal, 54 kept their ionisation energies and adiabatic affinity within 0.05 eV (about 0.5% of an ionisation energy), and in none a value changed by over 0.2 eV or only one search found the ion.", "check_in_a_second_code": "Psi4 1.11 repeated ωB97M-V's single points for 56 small molecules drawn at random, from its own first guess and with no search for the electronic state. Of 99 adiabatic ionisation energies and affinities, 88 agree within 0.02 eV (about 0.2% of an ionisation energy, or 1% of an affinity), and 9 differ by over 0.1 eV. In 8 of those Psi4's total energies are the higher, as they would be if it stopped in a higher state. The median difference is 0.3 meV. ", "doubts": ["Some of these results are doubtful; see the notes after them."], "ionisation": {"vertical_ionisation_energy": {"eV": {"ωB97M-V": 7.38, "PBE0-D3(BJ)": 7.72, "r²SCAN-D4": 7.81, "B2GP-PLYP-D3(BJ)": 7.74}, "agreement": "They agree on its sign, and span 0.43 eV (6% of ωB97M-V's).", "of_which_eV": {"spin–orbit": -0.09}}, "adiabatic_ionisation_energy": {"eV": {"ωB97M-V": 7.21, "PBE0-D3(BJ)": 7.65, "r²SCAN-D4": 7.81, "B2GP-PLYP-D3(BJ)": 7.68}, "agreement": "They agree on its sign, and span 0.60 eV (8% of ωB97M-V's).", "of_which_eV": {"zero-point": -0.02, "spin–orbit": -0.03}}, "the_ion's_relaxation_from_the_neutral's_structure_in_ωB97M-V_eV": -0.21, "the_orbital_that_is_emptied_in_ωB97M-V": {"percent_on": {"W 5d": 62, "O 2p": 18, "C 2p": 14, "N 2p": 5}, "rms_radius_Å": 2.0, "without_that_electron_it_is_a": "doublet"}}, "attachment": {"adiabatic_electron_affinity": {"the_ion_is": "loosely held pieces", "eV": {"ωB97M-V": 0.3, "PBE0-D3(BJ)": 0.35, "r²SCAN-D4": 0.49, "B2GP-PLYP-D3(BJ)": 0.21}, "agreement": "They agree on its sign, and span 0.28 eV (93% of ωB97M-V's).", "of_which_eV": {"zero-point": 0.08, "spin–orbit": -0.01}}, "anion's_vertical_detachment_energy": {"the_ion_is": "loosely held pieces", "eV": {"ωB97M-V": 2.67, "PBE0-D3(BJ)": 2.81, "r²SCAN-D4": 2.85, "B2GP-PLYP-D3(BJ)": 2.68}, "agreement": "They agree on its sign, and span 0.18 eV (7% of ωB97M-V's).", "of_which_eV": {"spin–orbit": -0.01}}, "the_extra_electron's_orbital_in_the_relaxed_anion_in_ωB97M-V": {"percent_on": {"C 2p": 45, "W 5d": 20, "O 2p": 19, "W 6s": 4, "beyond the free atoms' filled and partly filled shells": 7}, "rms_radius_Å": 2.2, "without_that_electron_it_is_a": "singlet"}, "notes": ["At the neutral's structure, W(CO)5(CNMe)⁻ isn't bound in these calculations, so no vertical affinity is given.", "W(CO)5(CNMe)⁻ has 1 stretched or broken W–C bond (6.72 Å). Without the long bond, its pieces are C5O5W (Hirshfeld charge -0.94) and C2H3N (Hirshfeld charge -0.06).", "A spectrum is unlikely to show the adiabatic value, since that form is so unlike the neutral, and a barrier may lie between them.", "With its dipole of 6.4 D in ωB97M-V, the neutral probably does hold an electron at its own structure, in a diffuse orbital, by up to a few tenths of an eV."]}, "breaking": {"a_threshold_is": "The least energy that an electron has to bring, for two parts at rest in their lowest forms. An ion can appear later than that, since no barrier or rate of breaking is calculated, and attachment happens only at the molecule's resonances, which aren't calculated either. A negative threshold means that the step gives out energy. To break a bond into neutrals or an ion pair, an electron usually has to excite the molecule first, which can take several eV more than the energy given. Only the breaks that are listed were calculated, and another, such as one within a ligand or the loss of H2 or HX, may need less.", "breaks": [{"parts": [{"species": "W(CO)4(CNMe)", "name": "tetracarbonyl(methyl isocyanide)tungsten", "spins": {"W(CO)4(CNMe)": "singlet", "W(CO)4(CNMe)⁺": "doublet", "W(CO)4(CNMe)⁻": "doublet"}, "in_ωB97M-V_eV": {"adiabatic ionisation energy": 7.04, "adiabatic electron affinity": 1.59}}, {"species": "CO", "name": "carbon monoxide", "spins": {"CO": "singlet", "CO⁺": "doublet"}, "in_ωB97M-V_eV": {"adiabatic ionisation energy": 14.21}, "notes": ["No form of CO⁻ was found that holds its electron and lies less than 1 eV above CO, in ωB97X-D3(BJ) and without zero-point energy."]}], "thresholds": [{"bond dissociation energy at 0 K": "W(CO)5(CNMe) → W(CO)4(CNMe) + CO", "eV": {"ωB97M-V": 1.88, "PBE0-D3(BJ)": 2.05, "r²SCAN-D4": 2.06, "B2GP-PLYP-D3(BJ)": 2.04}, "agreement": "They agree on its sign, and span 0.18 eV (10% of ωB97M-V's).", "of_which_eV": {"zero-point": -0.09, "spin–orbit": -0.01}}, {"dissociative ionisation": "e⁻ + W(CO)5(CNMe) → W(CO)4(CNMe)⁺ + CO + 2 e⁻", "eV": {"ωB97M-V": 8.92, "PBE0-D3(BJ)": 9.5, "r²SCAN-D4": 9.67, "B2GP-PLYP-D3(BJ)": 9.55}, "agreement": "They agree on its sign, and span 0.75 eV (8% of ωB97M-V's).", "of_which_eV": {"zero-point": -0.11, "spin–orbit": -0.05}, "dissociation_energy_of_W(CO)5(CNMe)⁺_into_these_in_ωB97M-V_eV": 1.7}, {"dissociative ionisation": "e⁻ + W(CO)5(CNMe) → W(CO)4(CNMe) + CO⁺ + 2 e⁻", "eV": {"ωB97M-V": 16.09, "PBE0-D3(BJ)": 16.03, "r²SCAN-D4": 15.9, "B2GP-PLYP-D3(BJ)": 16.06}, "agreement": "They agree on its sign, and span 0.19 eV (1% of ωB97M-V's).", "of_which_eV": {"zero-point": -0.08, "spin–orbit": -0.01}, "dissociation_energy_of_W(CO)5(CNMe)⁺_into_these_in_ωB97M-V_eV": 8.88}, {"dissociative attachment": "e⁻ + W(CO)5(CNMe) → W(CO)4(CNMe)⁻ + CO", "eV": {"ωB97M-V": 0.29, "PBE0-D3(BJ)": 0.27, "r²SCAN-D4": 0.13, "B2GP-PLYP-D3(BJ)": 0.37}, "agreement": "They agree on its sign, and span 0.24 eV (83% of ωB97M-V's).", "of_which_eV": {"zero-point": -0.14, "spin–orbit": 0.0}, "dissociation_energy_of_W(CO)5(CNMe)⁻_into_these_in_ωB97M-V_eV": 0.59}, {"ion pair": "e⁻ + W(CO)5(CNMe) → W(CO)4(CNMe)⁻ + CO⁺ + e⁻", "eV": {"ωB97M-V": 14.51, "PBE0-D3(BJ)": 14.25, "r²SCAN-D4": 13.96, "B2GP-PLYP-D3(BJ)": 14.39}, "agreement": "They agree on its sign, and span 0.55 eV (4% of ωB97M-V's).", "of_which_eV": {"zero-point": -0.13, "spin–orbit": 0.0}}]}, {"parts": [{"species": "W(CO)5", "name": "pentacarbonyltungsten", "spins": {"W(CO)5": "singlet", "W(CO)5⁺": "doublet", "W(CO)5⁻": "doublet"}, "in_ωB97M-V_eV": {"adiabatic ionisation energy": 7.9, "adiabatic electron affinity": 2.07}}, {"species": "CNMe", "name": "methyl isocyanide", "spins": {"CNMe": "singlet", "CNMe⁺": "doublet", "CNMe⁻": "doublet"}, "in_ωB97M-V_eV": {"adiabatic ionisation energy": 11.43, "adiabatic electron affinity, to CNMe⁻ (as loosely held pieces)": -0.23}, "notes": ["CNMe⁻ has 1 stretched or broken N–C bond (3.40 Å). Without the long bond, its pieces are CN (Hirshfeld charge -0.92) and CH3 (Hirshfeld charge -0.08).", "In the search's def2-SVP, the lowest form with the neutral's bonds is a doublet 0.9 eV higher, which may not be a minimum."]}], "thresholds": [{"bond dissociation energy at 0 K": "W(CO)5(CNMe) → W(CO)5 + CNMe", "eV": {"ωB97M-V": 2.11, "PBE0-D3(BJ)": 2.27, "r²SCAN-D4": 2.27, "B2GP-PLYP-D3(BJ)": 2.33}, "agreement": "They agree on its sign, and span 0.22 eV (10% of ωB97M-V's).", "of_which_eV": {"zero-point": -0.06, "spin–orbit": -0.01}}, {"dissociative ionisation": "e⁻ + W(CO)5(CNMe) → W(CO)5⁺ + CNMe + 2 e⁻", "eV": {"ωB97M-V": 10.01, "PBE0-D3(BJ)": 10.62, "r²SCAN-D4": 10.79, "B2GP-PLYP-D3(BJ)": 10.72}, "agreement": "They agree on its sign, and span 0.78 eV (8% of ωB97M-V's).", "of_which_eV": {"zero-point": -0.09, "spin–orbit": -0.04}, "dissociation_energy_of_W(CO)5(CNMe)⁺_into_these_in_ωB97M-V_eV": 2.8}, {"dissociative ionisation": "e⁻ + W(CO)5(CNMe) → W(CO)5 + CNMe⁺ + 2 e⁻", "eV": {"ωB97M-V": 13.54, "PBE0-D3(BJ)": 13.46, "r²SCAN-D4": 13.33, "B2GP-PLYP-D3(BJ)": 13.59}, "agreement": "They agree on its sign, and span 0.26 eV (2% of ωB97M-V's).", "of_which_eV": {"zero-point": -0.06, "spin–orbit": -0.01}, "dissociation_energy_of_W(CO)5(CNMe)⁺_into_these_in_ωB97M-V_eV": 6.33}, {"dissociative attachment": "e⁻ + W(CO)5(CNMe) → W(CO)5⁻ + CNMe", "eV": {"ωB97M-V": 0.04, "PBE0-D3(BJ)": 0.01, "r²SCAN-D4": -0.12, "B2GP-PLYP-D3(BJ)": 0.17}, "agreement": "They disagree on its sign, and span 0.29 eV.", "of_which_eV": {"zero-point": -0.1, "spin–orbit": 0.0}, "dissociation_energy_of_W(CO)5(CNMe)⁻_into_these_in_ωB97M-V_eV": 0.34}, {"dissociative attachment": "e⁻ + W(CO)5(CNMe) → W(CO)5 + CNMe⁻ (as loosely held pieces)", "eV": {"ωB97M-V": 2.34, "PBE0-D3(BJ)": 2.59, "r²SCAN-D4": 2.36, "B2GP-PLYP-D3(BJ)": 2.5}, "agreement": "They agree on its sign, and span 0.25 eV (11% of ωB97M-V's).", "of_which_eV": {"zero-point": -0.31, "spin–orbit": -0.01}, "dissociation_energy_of_W(CO)5(CNMe)⁻_into_these_in_ωB97M-V_eV": 2.64}, {"ion pair": "e⁻ + W(CO)5(CNMe) → W(CO)5⁺ + CNMe⁻ (as loosely held pieces) + e⁻", "eV": {"ωB97M-V": 10.24, "PBE0-D3(BJ)": 10.94, "r²SCAN-D4": 10.89, "B2GP-PLYP-D3(BJ)": 10.89}, "agreement": "They agree on its sign, and span 0.70 eV (7% of ωB97M-V's).", "of_which_eV": {"zero-point": -0.34, "spin–orbit": -0.04}}]}], "notes": ["In ωB97M-V the lowest dissociative ionisation here is e⁻ + W(CO)5(CNMe) → W(CO)4(CNMe)⁺ + CO + 2 e⁻, at 8.92 eV. It's the lowest in the other methods too.", "In ωB97M-V the lowest dissociative attachment here is e⁻ + W(CO)5(CNMe) → W(CO)5⁻ + CNMe, at 0.04 eV. It's the lowest in the other methods too."]}, "structures": [{"species": "W(CO)5(CNMe)", "spin": "singlet", "in_ωB97X-D3(BJ)": {"parts": [{"part": "W", "count": 1, "Hirshfeld_charge_e": 0.0}, {"part": "CO", "count": 4, "distances_Å": {"W–C": 2.061}, "Hirshfeld_charge_e": -0.03}, {"part": "CO", "count": 1, "distances_Å": {"W–C": 2.039}, "Hirshfeld_charge_e": -0.06}, {"part": "CNMe", "count": 1, "distances_Å": {"W–C": 2.133}, "Hirshfeld_charge_e": 0.17}], "angles_degrees": {"C–W–C": [90, 180]}, "zero_point_energy_eV": 2.434, "atoms_Å": "W 0.000 0.000 0.000; C -0.423 2.014 0.092; O -0.662 3.132 0.144; C -1.537 -0.388 1.281; O -2.401 -0.607 2.003; C 0.434 -2.012 -0.102; O 0.673 -3.129 -0.157; C -1.279 -0.193 -1.604; O -1.993 -0.299 -2.492; C 1.290 0.196 1.595; O 2.004 0.304 2.482; C 1.608 0.409 -1.340; N 2.485 0.633 -2.069; C 3.556 0.907 -2.959; H 3.292 0.569 -3.971; H 3.753 1.989 -2.978; H 4.460 0.379 -2.624"}}, {"species": "W(CO)5(CNMe)⁺", "spin": "doublet", "⟨S²⟩_in_ωB97M-V": 0.75, "starts_relaxed": {"by the learned potential": 31, "by DFT": 2}, "in_ωB97X-D3(BJ)": {"parts": [{"part": "W", "count": 1, "Hirshfeld_charge_e": 0.15, "Hirshfeld_spin": 0.63}, {"part": "CO", "count": 4, "distances_Å": {"W–C": 2.098}, "Hirshfeld_charge_e": 0.1, "Hirshfeld_spin": 0.05}, {"part": "CO", "count": 1, "distances_Å": {"W–C": 2.105}, "Hirshfeld_charge_e": 0.12, "Hirshfeld_spin": 0.11}, {"part": "CNMe", "count": 1, "distances_Å": {"W–C": 2.17}, "Hirshfeld_charge_e": 0.33, "Hirshfeld_spin": 0.07}], "angles_degrees": {"C–W–C": [84, 89, 90, 91, 96, 179, 180]}, "zero_point_energy_eV": 2.411, "atoms_Å": "W 0.000 0.000 0.000; C -0.488 2.041 0.017; O -0.759 3.140 0.011; C -1.587 -0.409 1.322; O -2.439 -0.630 2.032; C 0.517 -2.033 -0.040; O 0.810 -3.126 -0.051; C -1.310 -0.089 -1.637; O -2.014 -0.117 -2.523; C 1.342 0.098 1.611; O 2.071 0.135 2.475; C 1.633 0.418 -1.366; N 2.498 0.640 -2.095; C 3.571 0.914 -2.999; H 3.272 0.597 -4.008; H 3.773 1.993 -2.991; H 4.463 0.359 -2.677"}}, {"species": "W(CO)5(CNMe)⁻", "spin": "doublet", "⟨S²⟩_in_ωB97M-V": 0.77, "spins_relaxed": ["doublet", "quartet"], "starts_relaxed": {"by the learned potential": 28, "by DFT": 7}, "in_ωB97X-D3(BJ)": {"parts": [{"part": "W", "count": 1, "Hirshfeld_charge_e": -0.05, "Hirshfeld_spin": 0.35}, {"part": "CO", "count": 2, "distances_Å": {"W–C": 2.031}, "Hirshfeld_charge_e": -0.18, "Hirshfeld_spin": 0.16}, {"part": "CO", "count": 1, "distances_Å": {"W–C": 1.951}, "Hirshfeld_charge_e": -0.21, "Hirshfeld_spin": -0.06}, {"part": "CO", "count": 2, "distances_Å": {"W–C": 2.046}, "Hirshfeld_charge_e": -0.16, "Hirshfeld_spin": 0.18}, {"part": "CNMe", "count": 1, "distances_Å": {"W–C": 6.718}, "Hirshfeld_charge_e": -0.06, "Hirshfeld_spin": 0.04}], "angles_degrees": {"C–W–C": [60, 89, 90, 94, 95, 111, 112, 141, 170, 171]}, "zero_point_energy_eV": 2.354, "atoms_Å": "W 0.000 0.000 0.000; C 0.392 1.976 -0.260; O 0.626 3.100 -0.434; C -1.786 0.301 0.724; O -2.853 0.482 1.156; C -0.101 -2.039 0.129; O -0.157 -3.194 0.197; C -0.626 -0.100 -1.930; O -0.962 -0.142 -3.041; C 0.946 0.062 1.813; O 1.486 0.101 2.836; C 4.066 2.002 -4.959; N 3.227 1.792 -4.183; C 2.196 1.532 -3.228; H 1.947 2.456 -2.691; H 1.303 1.153 -3.740; H 2.533 0.780 -2.501"}}], "notes_on_the_results": {"doubts": ["ωB97M-V lies 0.65 eV outside the other functionals' range for e⁻ + W(CO)5(CNMe) → W(CO)5⁺ + CNMe⁻ (as loosely held pieces) + e⁻ (and over 0.3 eV for the vertical ionisation energy, the adiabatic ionisation energy and 2 more thresholds), so the main value is unsure. In smaller compounds of transition metals where it did so, CCSD(T) usually lay towards the others."]}, "run_times": ["ωB97X-D3(BJ) relaxations of a neutral species, with its vibrations, and its single points in four functionals and with spin–orbit coupling, and its ions at that structure, its Hartree–Fock orbitals and its dipole in small fields, in PySCF, 3 runs (11 to 17 atoms): 1,456 to 2,077 s each on 16 vCPUs (AMD EPYC).", "search over the ions' shapes, conformers and spins, with the learned potential OrbMol-v2, 4 runs (6 to 17 atoms): 18 to 106 s each on 4 vCPUs (AMD EPYC, Intel Xeon).", "ωB97X-D3(BJ) relaxations of a cation, with its vibrations, and its single points in four functionals and with spin–orbit coupling, in PySCF, 3 runs (11 to 17 atoms): 1,545 to 1,830 s each on 16 vCPUs (AMD EPYC, Intel Xeon).", "ωB97X-D3(BJ) relaxations of an anion, in PySCF (17 atoms): 2,453 s on 16 vCPUs (AMD EPYC).", "ωB97X-D3(BJ) relaxations of an anion, with its vibrations, and its single points in four functionals and with spin–orbit coupling, in PySCF (17 atoms): 4,270 s on 32 vCPUs (Intel Xeon).", "ωB97X-D3(BJ) relaxations of an anion, with a single point in ωB97M-V, in PySCF (17 atoms): 358 s on 16 vCPUs (AMD EPYC).", "ωB97X-D3(BJ) relaxations of an anion, with its vibrations, and its single points in four functionals and with spin–orbit coupling, in PySCF, 2 runs (11 to 15 atoms): 1,757 to 2,615 s each on 16 vCPUs (AMD EPYC).", "ωB97X-D3(BJ) relaxations of a neutral species, with its vibrations, and its single points in four functionals and with spin–orbit coupling, and its ions at that structure, its Hartree–Fock orbitals and its dipole in small fields, in PySCF, 2 runs (2 to 6 atoms): 21 to 98 s each on 4 vCPUs (AMD EPYC).", "ωB97X-D3(BJ) relaxations of a cation, with its vibrations, and its single points in four functionals and with spin–orbit coupling, in PySCF, 2 runs (2 to 6 atoms): 26 to 166 s each on 4 vCPUs (AMD EPYC).", "ωB97X-D3(BJ) relaxations of an anion, in PySCF (2 atoms): 14 s on 4 vCPUs (AMD EPYC).", "ωB97X-D3(BJ) relaxations of an anion, with its vibrations, and its single points in four functionals and with spin–orbit coupling, in PySCF (6 atoms): 338 s on 4 vCPUs (AMD EPYC)."]}